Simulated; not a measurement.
{"formula": "La2Pt2Sb", "space_group": "P4/mbm", "property": "relaxed structure and formation energy", "method": {"name": "r²SCAN", "program": "our DFT code", "known_error": "On compounds other than oxides and halides in our tests, it missed measured formation enthalpies by 0.06 eV per atom and volumes by 1.6% on average. Its competing phases and elements may have used any of our builds. Put on one zero, their energies agreed within 0.13 meV per atom in nine of ten, but about one magnetic run in fifty ended in another state."}, "notes": ["A learned potential took the relaxation's first steps, and DFT finished it. No distortion of lower symmetry was looked for, except any that an order of spins or orbitals brings, so the crystal may be unstable against one.", "The values with spin–orbit coupling rest on a further run, with no atom moved. All the others leave it out. In our tests on six compounds, our DFT code and VASP differed by 0.01 eV per atom on average in the coupling's effect on the formation energy.", "The hull is built from a list of measured and predicted phases of these elements, in the same method. Most of those were relaxed by a learned potential and then loosely by DFT, which in a few left the potential's cell as it was.", "In our tests the cohesive energies of 22 transition metals missed by 0.4 eV per atom on average, and a compound carries its elements' errors in proportion.", "The states at the Fermi level are averaged over about 0.1 eV.", "The formation energy is relative to double hcp La, fcc Pt and rhombohedral Sb.", "Our list of phases has no other structure of this formula, so none was compared."], "structure": {"cell": {"a": 7.785, "c": 4.089}, "sites": [["La", "4g", 0.1795, 0.6795, 0], ["Pt", "4h", 0.374, 0.874, 0.5], ["Sb", "2b", 0, 0, 0.5]], "relaxed_in": "r²SCAN", "before_relaxation": {"source": "a calculated one from the Alexandria database", "space_group": "P4/mbm", "cell": {"a": 7.836, "c": 4.064}, "sites": [["La", "4g", 0.1781, 0.6781, 0], ["Pt", "4h", 0.3737, 0.8737, 0.5], ["Sb", "2b", 0, 0, 0.5]]}}, "values": {"formation_energy_eV_per_atom": -1.249, "energy_above_hull_meV_per_atom": 65, "cohesive_energy_eV_per_atom": 5.6, "band_gap_eV": 0.0, "states_at_fermi_level_per_eV_per_atom": 0.59, "unenhanced_sommerfeld_coefficient_mJ_per_K2_per_mol_of_atoms": 1.4, "density_g_per_cm3": 10.58, "volume_Å3_per_atom": 24.78, "magnetic_order": "none", "formation_energy_with_spin_orbit_eV_per_atom": -1.212, "band_gap_with_spin_orbit_eV": 0.0, "states_at_fermi_level_with_spin_orbit_per_eV_per_atom": 0.65, "dimensions_of_bonding": 3, "is_polar": false, "nearest_neighbours_Å": {"Pt–Pt": 2.77, "La–Pt": 2.96, "Pt–Sb": 3.07}, "neighbours": {"La": "6 Pt (2 at 2.96 and 4 at 3.16 Å), 4 Sb at 3.52 Å and 7 La (1 at 3.95, 4 at 4.04 and 2 at 4.09 Å)", "Pt": "1 Pt at 2.77 Å, 6 La (2 at 2.96 and 4 at 3.16 Å) and 2 Sb at 3.07 Å", "Sb": "4 Pt at 3.07 Å and 8 La at 3.52 Å [distorted cuboctahedron]"}, "lowest_mixture_of_other_formulas": [{"formula": "La3Pt4", "space_group": "R-3", "share_of_atoms": 0.467, "formation_energy_eV_per_atom": -1.23, "structure_is_from": "the Materials Project"}, {"formula": "LaPtSb", "space_group": "P6_3mc", "share_of_atoms": 0.4, "formation_energy_eV_per_atom": -1.339, "structure_is_by_analogy": true}, {"formula": "LaSb", "space_group": "Fm-3m", "share_of_atoms": 0.133, "formation_energy_eV_per_atom": -1.534, "structure_is_from": "the Materials Project"}], "energy_above_that_mixture_meV_per_atom": 65}, "notes_on_the_results": {"notes": ["The relaxed crystal is itself among the listed phases, one from Alexandria.", "No lower state came from starting with parallel spins."]}, "run_times": {"relaxation_and_ground_state": ["The learned potential PET-MAD, first guess at the structure, which DFT may not use (10 atoms): 12 s on 4 vCPUs (AMD EPYC).", "Our DFT code, r²SCAN single point, 5 runs (10 atoms): from 11 s (160 k-points, light settings) to 24 s (350 k-points) on 4 vCPUs (AMD EPYC), summing to 90 s.", "Our DFT code, r²SCAN relaxation (10 atoms, 160 k-points, 5 steps): 11 s on 16 vCPUs (AMD EPYC).", "Our DFT code, r²SCAN single point with band energies (10 atoms, 180 k-points, bands at 109 k-points): 14 s on 16 vCPUs (AMD EPYC).", "Our DFT code, r²SCAN single point with density of states (10 atoms, 108 k-points, 864-point k-mesh for the density of states): 33 s on 4 vCPUs (AMD EPYC).", "Our DFT code, r²SCAN+SOC single point with density of states (10 atoms, 108 k-points, 864-point k-mesh for the density of states): 32 s on 16 vCPUs (AMD EPYC).", "Together these used 24 vCPU-minutes."]}}